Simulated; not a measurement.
{"formula": "La3InS6", "space_group": "P2_12_12", "property": "refractive index and optical absorption", "method": {"name": "r²SCAN by independent particles, moved to HSE06's gap, without excitons, local fields, phonons or spin–orbit coupling", "program": "dft", "known_error": "In our tests on 54 crystals with direct gaps over 1.2 eV, it missed the refractive index measured below the gap by 3% on average, while Abbe numbers were about a quarter too high, and absorption near the edge was often only half the measured."}, "notes": ["r²SCAN misplaces the f levels of La, so the transitions from or to them are unreliable.", "The onsets share the error of HSE06's gap. In our tests on 150 semiconductors to which it gave 1 to 4 eV, HSE06 missed the measured gap by 0.3 eV on average, and was up to about 1 eV too narrow in ionic ones.", "The remaining notes are on the crystal's structure and ground state.", "The gap in r²SCAN is typically 20 to 30% too narrow, by our tests."], "caution": "Some of these results are doubtful; see the notes after them.", "structure": {"cell": {"a": 14.012, "b": 17.003, "c": 4.09}, "sites": [["La", "4c", 0.0355, 0.2203, 0.2474], ["La", "4c", 0.1914, 0.6421, 0.2463], ["La", "4c", 0.2486, 0.3899, 0.2427], ["In", "2a", 0, 0, 0.9244], ["In", "2b", 0, 0.5, 0.7462], ["S", "4c", 0.0193, 0.3984, 0.2461], ["S", "4c", 0.103, 0.912, 0.2628], ["S", "4c", 0.1058, 0.1068, 0.7489], ["S", "4c", 0.114, 0.7432, 0.7476], ["S", "4c", 0.1767, 0.2823, 0.7447], ["S", "4c", 0.1861, 0.5168, 0.7459]], "relaxed_in": "r²SCAN", "starting_structure": "a measured one from the Crystallography Open Database"}, "values": {"refractive_index_at_long_wavelengths": 2.6, "electronic_permittivity": 6.77, "refractive_index_at_589_nm": 2.82, "refractive_index_at_589_nm_by_polarisation": {"along a": 2.79, "along b": 2.87, "along c": 2.79}, "birefringence_at_long_wavelengths": 0.045, "birefringence_at_589_nm": 0.081, "abbe_number": null, "onset_of_direct_absorption_at_1_per_μm_eV": 2.45, "onset_above_band_gap_eV": 0.63, "onset_of_direct_absorption_at_10_per_μm_eV": 3.31, "direct_absorption_at_589_nm_per_μm": 0.091, "efficiency_of_an_ideal_solar_cell_0.5_μm_thick_by_direct_absorption_percent": 10.6}, "ground_state": {"method": "r²SCAN", "program": "dft", "energy_above_hull_meV_per_atom": 0, "magnetic_order": "none"}, "notes_on_the_results": {"notes": ["Every transition is moved up by 0.43 eV, which makes the least direct gap 1.82 eV, as in HSE06. That is also its band gap.", "The transition across r²SCAN's least direct gap, at Γ, is forbidden or nearly so: its Kane energy 2|p|²/m is under 0.01 eV. The first transition at that point whose mean Kane energy is 1 eV or more lies 1.39 eV higher.", "Direct absorption that is under 1 per μm, but can still matter in a thick piece, begins at the least direct gap of 1.82 eV.", "Some polarisation reaches 1 per μm at 2.39 eV, and at 2.56 eV all of them do, a spread of 0.17 eV. By axis, it is first reached at 2.54 eV along a, 2.39 eV along b and 2.56 eV along c.", "Up to 9 eV, the mean ε₂, smoothed, has a peak of 10 at 6.5 eV.", "Light of 589 nm lies above the direct gap, so the index there is the real part of a complex one, which we haven't tested and which can change fast with the wavelength. The mean index rises by 0.2081 from 656 to 486 nm, for an Abbe number of 8.7, which doesn't count, since the crystal absorbs at or near those wavelengths.", "Sunlight (AM1.5G) offers 19.0 mA/cm² above the band gap of 1.82 eV, of which a film 500 nm thick on a mirror, with no reflection at its front, absorbs 7.7. With only the radiative loss of a perfect absorber with that gap, a film's efficiency would be 10.6%."]}, "run_times": {"this_property": ["HSE06 single point with band energies (40 atoms, 6 k-points, bands at 6 k-points): 69 s on 32 vCPUs (AMD EPYC).", "r²SCAN single point with independent-particle optics, 2 runs (40 atoms, 16 k-points): 88 s (1 k-point for the optics, 203 empty bands) and 30 min (322 empty bands) on 16 vCPUs (AMD EPYC).", "Together these used 9.0 vCPU-hours."]}}